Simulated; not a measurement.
{"formula": "CdSiP2", "space_group": "I-42d", "property": "point defect", "of": {"defect": "O on P's site"}, "method": {"name": "HSE06 supercell at one k-point, with the atoms relaxed from where r²SCAN left them after a search in PBEsol, and corrected for its size, with r²SCAN's changes of energy in a larger supercell of 96 atoms", "program": "VASP 6.6.1, with our DFT code for the band gap and the permittivities, and pydefect 0.10.1 for the correction", "known_error": "Twenty donors' levels were 0.13 eV from measured ones on average, but the eight deeper than 0.1 eV were 0.3 off and the worst 1.2; those tests had no larger supercell and no relaxation in the hybrid."}, "notes": ["Charges from +1 to −1 were calculated, in a supercell of 48 atoms whose images lie 10.4 Å apart. There, at one mean-value k-point, away from Γ, VASP relaxed nine defect structures with PBEsol, and then, with r²SCAN, the best at each charge that the defect held. A relaxation stops, often at its first step in the second functional, once it is predicted to gain under 4 meV more in the first or 8 meV in the second, and that gain is counted. One that runs out of steps may have up to 50 meV left. The size correction (after Kumagai and Oba) uses a static permittivity of 11.8 to 12.3 by axis.", "Only the nearest neighbours are listed, so longer bonds may be left out.", "The remaining notes are on the crystal's structure and ground state.", "The gap in r²SCAN is typically 20 to 30% too narrow, by our tests."], "structure": {"cell": {"a": 5.694, "c": 10.482}, "sites": [["Cd", "4a", 0, 0, 0], ["Si", "4b", 0, 0, 0.5], ["P", "8d", 0.2962, 0.25, 0.125]], "relaxed_in": "r²SCAN", "starting_structure": "a calculated one from the Open Quantum Materials Database"}, "values": {"host_band_gap_eV": 2.01, "stable_charges": [1, -1], "further_charges_may_be_stable": true, "transition_levels": [{"charges": "+1/-1", "above_valence_band_eV": 1.73, "below_conduction_band_eV": 0.28}]}, "ground_state": {"method": "r²SCAN", "program": "our DFT code", "energy_above_hull_meV_per_atom": 0, "magnetic_order": "none"}, "notes_on_the_results": {"notes": ["VASP then relaxed the perfect cell and three of the defect's structures in HSE06, on the same lattice. The perfect cell's atoms moved by up to 0.01 Å, which gained 0.00 eV, and the defect's structures were given the same moves beforehand. The valence-band top is the perfect cell's highest level, moved by r²SCAN's step from its k-point to the true top, and the gap of 2.0 eV is HSE06's by our DFT code.", "With r²SCAN, VASP also relaxed the states that are stable or nearly so in a larger supercell, of 96 atoms whose images lie 13.2 Å apart, and corrected them likewise. That changed their energies by +0.03 eV at +1, +0.02 eV at 0 and +0.06 eV at −1. HSE06 wasn't run in that cell, and its energies at those charges are given the same changes.", "As the Fermi level rises through the gap, the defect's charge goes from +1 to −1. (+1/−1) lies 1.73 eV above the valence-band top and 0.28 eV below the conduction-band bottom. It takes more than one electron at once, but there the charge 0 lies 0.07 eV higher, so near that a negative U isn't shown.", "Counting from the valence-band top, the study from r²SCAN's energies, in the same gap, has (+1/−1) at 1.64 eV.", "At a charge of +1, it has 2 Si at 1.71 Å, where P had 2 Si at 2.26 Å and 2 Cd at 2.57 Å (of which 2 Cd are now 3.45 to 3.50 Å away), and lies 0.7 Å off the site. At a charge of −1, it has 2 Si at 1.69 Å, where P had 2 Si at 2.26 Å and 2 Cd at 2.57 Å (of which 2 Cd are now 3.03 to 3.07 Å away), and lies 1.0 Å off the site.", "The defect's own relaxation in HSE06 gained 0.01 eV at +1, 0.01 eV at 0 and 0.01 eV at −1.", "The following capture's numbers are only for information, and aren't settled, since one of its two states isn't counted as stable. At a charge of −1 the defect can capture a hole from the valence-band top, which frees 1.66 eV. The atoms then move, by 4.9 amu^½ Å in mass-weighted distance, and give 0.39 eV to phonons, so the emission peaks at 1.27 eV. Of that relaxation, 0.04 eV is the correction for the cell's size, mostly for the ions' polarisation beyond it. The motion and its forces are only those within the cell. By the forces that set off that motion, the phonons' mean energy is 26 meV, and so the Huang–Rhys factor is 15. That makes the band 0.24 eV wide at half its height in the cold, and 0.35 eV at 300 K. The two states' parabolas cross 1.0 eV up, which is the classical barrier to capture without light. Any error in HSE06's gap passes into these energies. This capture is at the level (0/−1), 1.66 eV above the valence-band top and 0.36 eV below the conduction-band bottom. That isn't among the levels above, since the state at a charge of 0 misses being stable by 0.07 eV where it comes nearest. In that state, with one unpaired electron and 45% of the atoms' spin on two Cd, it has 2 Si at 1.71 Å, where P had 2 Si at 2.26 Å and 2 Cd at 2.57 Å (of which 2 Cd are now 3.06 to 3.09 Å away), and lies 0.8 Å off the site."]}, "run_times": {"this_property": ["Our DFT code, r²SCAN single point (8 atoms, 75 k-points): 7 s on 4 vCPUs (AMD EPYC).", "Our DFT code, HSE06 single point with band energies (8 atoms, 75 k-points, bands at 3 k-points): 36 s on 16 vCPUs (AMD EPYC).", "Our DFT code, r²SCAN single point with band energies (8 atoms, 5×5×5 k-mesh, bands at 4 k-points): 8 s on 4 vCPUs (AMD EPYC).", "Our DFT code, r²SCAN DFPT Γ-point phonons, permittivity and Born charges with their ground state (8 atoms, 5×5×5 k-mesh, further k-points of its own for the field's response): 20 s on 16 vCPUs (AMD EPYC).", "pydefect, finite-size charge corrections, 16 runs: 2 to 3 s each on 4 vCPUs, summing to 34 s.", "Its runs, timed or not, include those on the perfect crystal, and the semilocal search for the defect's structures."]}}